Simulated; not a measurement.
{"series": "Sc(acac)* + H* → Sc* + Hacac* (Hacac is acetylacetone (enol), C5H8O2) (acac is acetylacetonate, C5H7O2), on the clean faces of conductors", "what_changes": "the face", "about": "These values are gathered from the members' own records, and the series may have further members that aren't given here. A pair of members is compared in the methods that have both. The methods disagree on it if two put it in opposite orders, each by more than any stated margin, and it's otherwise too close to tell if one is within that margin. Signs are counted likewise. A percentage is null where the mean size is within the margin. Agreement between methods doesn't show that they're right.", "quantities": [{"quantity": "the reaction's energy, in eV", "methods_and_checks": ["Plane-wave PAW DFT. rev-vdW-DF2 made the structures and vibrations, from starts that learned potentials proposed, and r²SCAN+rVV10, optB88-vdW and RPBE are single points on those structures. optB88-vdW is close kin to rev-vdW-DF2, so their agreement shows little, and RPBE has no dispersion, so it binds large fragments too weakly. A star marks what is adsorbed. Each fragment is alone in its cell on a clean face, where a film that grows is crowded and rough. Energies are electronic, with no zero-point energy unless they say so. Against 9 binding energies of H, O and small molecules on Ru, Rh and Ir, derived from measurements, the mean absolute error was 0.33 eV (29% of the mean size) in rev-vdW-DF2, 0.49 (43%) in r²SCAN+rVV10, 0.33 (29%) in optB88-vdW and 0.29 (25%) in RPBE. In rev-vdW-DF2, all of them were too strong. RPBE's error is mostly that of NH₃ and two alkanes, which it binds too weakly or not at all. In rev-vdW-DF2, 7 differences between them of over 0.2 eV (0.61 on average) were 25% off, and 100% had the right sign. So rev-vdW-DF2 missed our pass mark (0.2 eV and 25%, with differences under 50% off and 85% right in sign). Trends between faces are barely tested. No measured case had a halogen, a precursor or a large ligand, or was on Mo or a compound. In all 26 whole reactions that were checked against tabulated enthalpies (of metal halides, carbonyls and RuO₄), all four methods put the way from the gaseous precursor to the film too far uphill, by a mean 1.6 to 1.9 eV a molecule (47% to 57% of the mean size). Their spread doesn't show this error, and how it's shared among the steps is unknown."], "members": [{"member": "Al₃Sc(111)", "rev-vdW-DF2": 2.52, "r²SCAN+rVV10": 2.67, "optB88-vdW": 2.55, "RPBE": 3.14}, {"member": "ScSi(010)", "rev-vdW-DF2": 2.99, "r²SCAN+rVV10": 3.24, "optB88-vdW": 3.03, "RPBE": 3.29}], "agreement": {"margin": 0.05, "all methods but RPBE": {"on_each_member's_sign": {"agree": 2, "disagree": 0}, "on_each_pair's_order": {"agree": 1, "disagree": 0}}, "all methods": {"on_each_member's_sign": {"agree": 2, "disagree": 0}, "on_each_pair's_order": {"agree": 1, "disagree": 0}}, "r²SCAN+rVV10 against rev-vdW-DF2": {"on_each_member's_sign": {"agree": 2, "disagree": 0}, "on_each_pair's_order": {"agree": 1, "disagree": 0}, "mean_difference": 0.2, "mean_absolute_difference_as_percent_of_the_mean_size": 7.3, "mean_absolute_difference_in_changes_between_members_as_percent_of_their_mean_size": 21.3}, "optB88-vdW against rev-vdW-DF2": {"on_each_member's_sign": {"agree": 2, "disagree": 0}, "on_each_pair's_order": {"agree": 1, "disagree": 0}, "mean_difference": 0.035, "mean_absolute_difference_as_percent_of_the_mean_size": 1.3, "mean_absolute_difference_in_changes_between_members_as_percent_of_their_mean_size": 2.1}, "RPBE against rev-vdW-DF2": {"on_each_member's_sign": {"agree": 2, "disagree": 0}, "on_each_pair's_order": {"agree": 1, "disagree": 0}, "mean_difference": 0.46, "mean_absolute_difference_as_percent_of_the_mean_size": 16.7, "mean_absolute_difference_in_changes_between_members_as_percent_of_their_mean_size": 68.1}}}, {"quantity": "the barrier, as the rise from the reactants to the highest of them, the top and the products, in eV", "methods_and_checks": ["Plane-wave PAW DFT. rev-vdW-DF2 made the structures and vibrations, from starts that learned potentials proposed, and r²SCAN+rVV10, optB88-vdW and RPBE are single points on those structures. optB88-vdW is close kin to rev-vdW-DF2, so their agreement shows little, and RPBE has no dispersion, so it binds large fragments too weakly. A star marks what is adsorbed. Each fragment is alone in its cell on a clean face, where a film that grows is crowded and rough. Energies are electronic, with no zero-point energy unless they say so. Against 15 barriers of small molecules on Ru, Rh, Ir and NiAl, derived from measurements (three are those of functionals that match molecular beams, one of them RPBE), the mean absolute error was 0.41 eV (46% of the mean size) in rev-vdW-DF2, 0.50 (55%) in r²SCAN+rVV10, 0.35 (39%) in optB88-vdW and 0.16 (18%) in RPBE. On average rev-vdW-DF2 put the 7 from the gas 0.56 eV (77%) too low, the 5 splittings on the surface 0.29 eV (31%) too low and the 3 recombinations 0.28 eV (22%) too high. In rev-vdW-DF2, 29 differences between them of over 0.2 eV (0.87 on average) were 58% off, and 86% had the right sign. So rev-vdW-DF2 missed our pass mark (0.2 eV and 25%, with differences under 50% off and 85% right in sign). RPBE met it. Trends between faces are barely tested. No measured case had a halogen, a precursor or a large ligand, or was on Mo or a silicide. In all 26 whole reactions that were checked against tabulated enthalpies (of metal halides, carbonyls and RuO₄), all four methods put the way from the gaseous precursor to the film too far uphill, by a mean 1.6 to 1.9 eV a molecule (47% to 57% of the mean size). Their spread doesn't show this error, and how it's shared among the steps is unknown."], "members": [{"member": "Al₃Sc(111)", "rev-vdW-DF2": 3.58, "r²SCAN+rVV10": 3.9, "optB88-vdW": 3.65, "RPBE": 3.66}, {"member": "ScSi(010)", "rev-vdW-DF2": 3.32, "r²SCAN+rVV10": 3.53, "optB88-vdW": 3.34, "RPBE": 3.69}], "agreement": {"margin": 0.05, "all methods but RPBE": {"on_each_member's_sign": {"agree": 2, "disagree": 0}, "on_each_pair's_order": {"agree": 1, "disagree": 0}}, "all methods": {"on_each_member's_sign": {"agree": 2, "disagree": 0}, "on_each_pair's_order": {"agree": 0, "disagree": 0, "too_close_to_tell": 1}}, "r²SCAN+rVV10 against rev-vdW-DF2": {"on_each_member's_sign": {"agree": 2, "disagree": 0}, "on_each_pair's_order": {"agree": 1, "disagree": 0}, "mean_difference": 0.265, "mean_absolute_difference_as_percent_of_the_mean_size": 7.7, "mean_absolute_difference_in_changes_between_members_as_percent_of_their_mean_size": 42.3}, "optB88-vdW against rev-vdW-DF2": {"on_each_member's_sign": {"agree": 2, "disagree": 0}, "on_each_pair's_order": {"agree": 1, "disagree": 0}, "mean_difference": 0.045, "mean_absolute_difference_as_percent_of_the_mean_size": 1.3, "mean_absolute_difference_in_changes_between_members_as_percent_of_their_mean_size": 19.2}, "RPBE against rev-vdW-DF2": {"on_each_member's_sign": {"agree": 2, "disagree": 0}, "on_each_pair's_order": {"agree": 0, "disagree": 0, "too_close_to_tell": 1}, "mean_difference": 0.225, "mean_absolute_difference_as_percent_of_the_mean_size": 6.5, "mean_absolute_difference_in_changes_between_members_as_percent_of_their_mean_size": 111.5}}}]}